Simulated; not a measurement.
{"material": "amorphous SiO₂/largely crystalline HfO₂ with an oxide layer of 75% Ga and 25% Ge", "family": "dipole layers between amorphous silica and largely crystalline hafnia", "design": {"dopant": "Ge", "codopant": "Ga", "share": 75}, "added_cations_1e14_per_cm2": {"Ga": 5.44, "Ge": 1.81}, "method": "Learned potentials made this structure. NEP89 quenched the two films, and PET-MAD relaxed them, and then, with every mass set to 25 u, melted the middle of the stack at 5000 K, held it at 3200 K for 4.5 ps, cooled it to 1400 K in 9 ps and then to 100 K, and relaxed it. r²SCAN at 500 eV (PAW, Γ point, dipole correction) then relaxed it for up to 12 steps, towards 0.12 eV/Å. Atoms tagged 0 stayed where the potentials put them, and those tagged 2 moved as one body. The undoped stacks' and crystalline oxides' values were calculated beforehand in the DFT code, with the same PAW files. A threshold shift is the vacuum step of a blank, which is the same stack with a layer of HfO₂, less this stack's.", "check_against_measurements": "This method missed its check: for six elements, differences between mean shifts were 0.32 V off, where 0.25 was allowed and predicting no change gives 0.44. That supports a large change's direction, and not its size. The other quantities are unchecked. No measured shift was compared for Ga. No measured shift was compared for Ge.", "limits": "There is no silicon channel, gate metal or fixed charge, and the layer was put at the interface by hand. The potentials have no explicit long-range electrostatics. PET-MAD's energies favour large dipoles more than r²SCAN's do, so it probably exaggerates differences between layers. The slab's free faces can set its gap. The melt's height is fixed by an assumed volume for each oxide, which the added thickness mostly repeats.", "note": "This is one small glass. Its step scatters from glass to glass by 0.6 to 1.2 V, depending on the layer, so only the mean of many is a prediction. A state's shares are as the DFT code divides it among the atoms, and another division would give other shares.", "zero_of_the_shifts": "The blank only adds HfO₂ to HfO₂, which should shift nothing, yet its vacuum step lies 0.26 ± 0.05 V from that of the stack with no layer, for an unknown cause. So the zero of these shifts is unsure by about that much, and those from the blank were mostly more negative than the measured ones.", "threshold_shift_of_all_cells_V": {"mean": 0.175, "standard_error": 0.072, "cells": 128, "mean_from_the_stack_with_no_layer": 0.44}, "r2SCAN": {"vacuum_step_hafnia_less_silica_eV": -2.364, "slab_gap_eV": 3.816, "highest_filled_state_shares": {"O": 0.96, "Si": 0.03, "Hf": 0.01, "Ga": 0.0, "Ge": 0.0}, "lowest_empty_state_shares": {"O": 0.58, "Si": 0.01, "Hf": 0.15, "Ga": 0.22, "Ge": 0.05}, "threshold_shift_V": 1.413, "largest_force_left_eV_per_angstrom": 0.075, "dopants": {"Ga": {"effective_coordination_number": 4.19, "oxygen_bond_angstrom": 1.894, "share_of_its_oxygens_on_Si": 0.14, "share_of_its_oxygens_on_Hf": 0.86}, "Ge": {"effective_coordination_number": 3.95, "oxygen_bond_angstrom": 1.754, "share_of_its_oxygens_on_Si": 0.12, "share_of_its_oxygens_on_Hf": 0.75}}, "Si_O_Si_bridges": 43, "oxygens_on_one_Si": 10, "O_O_bonds": 0}, "structure_from_the_learned_potentials": {"cell_angstrom": [10.5, 10.5, 28.0], "elements": "O O O O Si O O Si O O O Si O O Si O O Si O O O O O O O O O O Si O Si O Si O O Si O Si O O O O Si O Si O O Si O O Si Si Si O O Si O O O O O Si Si O Si Si O Si Si Si O O O O O O O O O O Hf Hf Hf Hf Hf O Hf O O Hf Hf O O O O O O O O Hf O O O Hf Hf O Hf O O Hf Hf O Hf O O Hf O O O O O O Hf O O Hf Hf Hf O O Hf Hf Hf O Hf O O O O O O O O O Ga O O O Ga Ga O O O O Ge Ga O O O O O Ge O Ga Ga", "tags": "010000101011000010001100101101100111011101101010101010001111111000110110212121212221211122121222221122121221111222212111122112112111222211111221111111111111111111111", "positions_angstrom": [[1.927, 1.31, 7.421], [8.996, 9.764, 11.481], [3.949, 4.829, 5.65], [0.362, 1.265, 5.3], [1.901, 1.433, 5.788], [4.692, 8.739, 5.166], [2.646, 5.342, 13.661], [2.369, 4.428, 5.78], [1.665, 7.925, 14.134], [0.579, 6.617, 7.224], [10.119, 8.22, 9.761], [4.218, 5.486, 13.22], [9.398, 4.539, 7.001], [5.057, 4.369, 7.851], [8.849, 8.543, 5.846], [2.846, 0.21, 5.274], [0.9, 9.237, 11.926], [0.757, 1.27, 8.538], [10.086, 7.746, 5.124], [2.122, 8.178, 5.645], [6.523, 9.518, 12.304], [7.454, 7.293, 11.563], [7.41, 8.107, 5.213], [7.438, 3.297, 8.226], [5.435, 2.673, 9.686], [5.612, 6.641, 6.46], [4.558, 8.12, 9.62], [2.341, 6.77, 10.373], [5.364, 5.053, 6.42], [0.824, 4.952, 11.817], [4.867, 1.29, 10.197], [6.166, 9.104, 7.284], [8.04, 3.655, 6.749], [2.727, 4.163, 10.269], [0.384, 5.213, 9.326], [8.735, 7.931, 8.98], [9.86, 1.13, 7.733], [2.215, 2.637, 10.539], [5.504, 1.214, 11.671], [0.946, 2.524, 9.515], [2.357, 2.89, 5.226], [7.55, 8.88, 9.629], [7.699, 5.92, 10.71], [6.804, 4.389, 5.939], [2.048, 9.049, 13.041], [1.598, 4.3, 7.236], [3.34, 8.629, 12.078], [5.981, 8.136, 5.976], [5.055, 0.7, 14.122], [1.528, 5.65, 5.025], [6.176, 0.481, 12.94], [9.491, 1.085, 6.146], [6.127, 3.895, 8.997], [8.904, 10.156, 5.694], [3.611, 9.394, 7.472], [0.962, 7.053, 5.706], [6.338, 2.943, 15.704], [0.619, 0.059, 9.653], [8.384, 6.378, 9.297], [3.261, 1.452, 10.189], [6.489, 4.996, 10.139], [7.612, 8.9, 11.287], [3.709, 7.487, 10.933], [8.875, 8.168, 7.42], [4.966, 9.235, 8.363], [0.256, 5.11, 7.739], [4.449, 6.278, 11.8], [1.565, 5.329, 10.451], [3.306, 9.262, 5.872], [10.437, 9.513, 10.695], [5.264, 0.087, 9.205], [8.444, 2.309, 5.926], [2.596, 6.665, 22.913], [6.139, 5.571, 19.297], [2.591, 1.416, 22.916], [8.248, 3.853, 14.24], [6.093, 9.105, 22.971], [0.674, 4.461, 17.757], [4.34, 1.455, 20.961], [2.448, 7.991, 18.694], [9.594, 5.294, 21.441], [4.344, 2.708, 22.546], [0.845, 7.957, 22.543], [7.812, 6.862, 18.871], [7.842, 7.958, 22.543], [1.23, 9.786, 16.937], [0.789, 6.563, 18.485], [2.618, 5.602, 19.227], [7.843, 1.458, 20.961], [0.844, 2.707, 22.544], [0.801, 2.075, 19.016], [2.594, 9.106, 22.975], [4.079, 2.338, 16.867], [0.845, 4.179, 21.155], [0.84, 1.457, 20.959], [2.594, 3.857, 22.973], [9.592, 6.662, 22.913], [7.841, 6.708, 20.958], [6.178, 2.767, 18.59], [1.322, 3.787, 13.387], [6.092, 6.664, 22.913], [9.594, 3.853, 22.966], [4.18, 10.239, 17.603], [2.596, 0.044, 21.446], [1.024, 0.87, 15.355], [6.093, 1.415, 22.916], [6.093, 5.294, 21.442], [7.763, 10.389, 17.557], [4.656, 7.694, 17.15], [8.476, 2.1, 15.013], [4.387, 6.567, 18.864], [7.843, 9.431, 21.155], [6.094, 0.044, 21.446], [9.594, 9.102, 22.967], [6.094, 3.856, 22.97], [7.889, 1.537, 18.781], [4.341, 6.705, 20.956], [8.228, 6.703, 14.286], [7.508, 1.098, 13.623], [2.442, 0.372, 19.289], [10.499, 5.197, 14.247], [4.343, 4.179, 21.156], [4.343, 7.956, 22.543], [4.606, 4.983, 17.204], [7.89, 5.245, 17.267], [7.844, 2.708, 22.544], [4.369, 1.619, 18.734], [4.631, 2.512, 14.77], [4.344, 9.429, 21.157], [7.448, 7.817, 17.04], [2.55, 3.77, 17.052], [6.056, 9.274, 17.753], [9.595, 0.044, 21.444], [0.847, 9.43, 21.157], [2.594, 5.294, 21.443], [7.843, 4.18, 21.154], [6.036, 0.336, 19.291], [9.527, 5.664, 19.267], [2.553, 3.036, 15.037], [6.117, 8.095, 19.275], [2.738, 2.922, 18.984], [9.594, 1.412, 22.916], [0.842, 6.705, 20.959], [2.369, 5.905, 16.339], [8.572, 6.752, 16.027], [8.563, 2.596, 17.073], [10.392, 6.801, 16.482], [9.828, 0.449, 19.069], [9.68, 9.762, 17.542], [1.132, 6.483, 15.002], [9.666, 8.122, 18.556], [1.257, 2.005, 17.066], [9.49, 2.936, 19.352], [8.552, 5.054, 11.794], [2.553, 9.595, 18.038], [6.277, 4.022, 17.205], [1.836, 2.418, 12.088], [9.691, 0.237, 15.841], [4.933, 6.399, 14.38], [10.472, 2.307, 14.379], [2.096, 10.403, 13.974], [8.844, 5.275, 13.498], [4.765, 3.943, 13.375], [9.339, 4.138, 17.925], [4.142, 6.411, 15.942]]}, "structure_after_r2SCAN": {"cell_angstrom": [10.5, 10.5, 28.0], "elements": "O O O O Si O O Si O O O Si O O Si O O Si O O O O O O O O O O Si O Si O Si O O Si O Si O O O O Si O Si O O Si O O Si Si Si O O Si O O O O O Si Si O Si Si O Si Si Si O O O O O O O O O O Hf Hf Hf Hf Hf O Hf O O Hf Hf O O O O O O O O Hf O O O Hf Hf O Hf O O Hf Hf O Hf O O Hf O O O O O O Hf O O Hf Hf Hf O O Hf Hf Hf O Hf O O O O O O O O O Ga O O O Ga Ga O O O O Ge Ga O O O O O Ge O Ga Ga", "tags": "010000101011000010001100101101100111011101101010101010001111111000110110212121212221211122121222221122121221111222212111122112112111222211111221111111111111111111111", "positions_angstrom": [[1.927, 1.31, 7.421], [9.114, 9.67, 11.531], [3.949, 4.829, 5.65], [0.362, 1.265, 5.3], [1.901, 1.433, 5.788], [4.692, 8.739, 5.166], [2.85, 5.484, 13.55], [2.369, 4.428, 5.78], [2.144, 8.087, 14.072], [0.579, 6.617, 7.224], [10.17, 8.183, 9.736], [4.404, 5.535, 12.998], [9.398, 4.539, 7.001], [5.057, 4.369, 7.851], [8.849, 8.543, 5.846], [2.846, 0.21, 5.274], [1.023, 9.119, 11.869], [0.757, 1.27, 8.538], [10.086, 7.746, 5.124], [2.122, 8.178, 5.645], [6.628, 9.525, 12.287], [7.443, 7.269, 11.484], [7.41, 8.107, 5.213], [7.438, 3.297, 8.226], [5.538, 2.656, 9.765], [5.612, 6.641, 6.46], [4.669, 8.059, 9.494], [2.383, 6.868, 10.221], [5.364, 5.053, 6.42], [0.978, 5.111, 11.759], [4.851, 1.291, 10.163], [6.166, 9.104, 7.284], [8.04, 3.655, 6.749], [2.748, 4.255, 10.066], [0.357, 5.248, 9.322], [8.766, 7.958, 8.962], [9.86, 1.13, 7.733], [2.266, 2.729, 10.363], [5.312, 1.122, 11.701], [0.907, 2.556, 9.482], [2.357, 2.89, 5.226], [7.638, 8.945, 9.637], [7.73, 5.93, 10.593], [6.804, 4.389, 5.939], [2.292, 9.152, 12.861], [1.598, 4.3, 7.236], [3.524, 8.729, 11.849], [5.981, 8.136, 5.976], [5.286, 0.666, 14.177], [1.528, 5.65, 5.025], [6.245, 0.488, 12.858], [9.491, 1.085, 6.146], [6.133, 3.886, 8.99], [8.904, 10.156, 5.694], [3.611, 9.394, 7.472], [0.962, 7.053, 5.706], [6.569, 3.114, 15.386], [0.651, 0.061, 9.665], [8.346, 6.414, 9.177], [3.271, 1.532, 9.967], [6.507, 4.993, 10.118], [7.701, 8.874, 11.282], [3.785, 7.514, 10.766], [8.875, 8.168, 7.42], [4.966, 9.235, 8.363], [0.256, 5.11, 7.739], [4.519, 6.295, 11.57], [1.62, 5.431, 10.328], [3.306, 9.262, 5.872], [10.518, 9.46, 10.678], [5.275, 0.068, 9.222], [8.444, 2.309, 5.926], [2.865, 6.854, 22.504], [6.405, 5.748, 18.881], [2.86, 1.605, 22.507], [8.465, 4.019, 13.953], [6.362, 9.295, 22.563], [0.936, 4.563, 17.437], [4.61, 1.645, 20.553], [2.727, 8.169, 18.322], [9.863, 5.483, 21.033], [4.613, 2.898, 22.137], [1.114, 8.147, 22.134], [8.093, 7.072, 18.467], [8.111, 8.148, 22.134], [1.462, 9.929, 16.588], [1.08, 6.741, 18.085], [2.891, 5.762, 18.849], [8.112, 1.647, 20.552], [1.113, 2.897, 22.135], [1.024, 2.314, 18.641], [2.863, 9.295, 22.566], [4.35, 2.534, 16.552], [1.114, 4.369, 20.746], [1.109, 1.646, 20.551], [2.863, 4.046, 22.564], [9.861, 6.852, 22.505], [8.11, 6.897, 20.55], [6.436, 2.955, 18.228], [1.528, 3.865, 13.249], [6.361, 6.854, 22.505], [9.863, 4.043, 22.558], [4.429, 10.415, 17.213], [2.865, 0.233, 21.038], [1.232, 0.994, 15.058], [6.362, 1.605, 22.507], [6.362, 5.484, 21.034], [8.009, 10.579, 17.181], [4.921, 7.877, 16.752], [8.65, 2.253, 14.681], [4.651, 6.751, 18.458], [8.112, 9.62, 20.747], [6.363, 0.234, 21.037], [9.863, 9.292, 22.558], [6.363, 4.045, 22.561], [8.131, 1.728, 18.394], [4.61, 6.895, 20.548], [8.586, 6.902, 13.902], [7.584, 1.28, 13.318], [2.718, 0.538, 18.912], [10.716, 5.29, 14.129], [4.612, 4.368, 20.747], [4.612, 8.146, 22.135], [4.829, 5.161, 16.844], [8.149, 5.436, 16.874], [8.113, 2.898, 22.135], [4.626, 1.769, 18.377], [4.858, 2.58, 14.517], [4.613, 9.618, 20.748], [7.718, 8.01, 16.633], [2.836, 3.966, 16.774], [6.308, 9.451, 17.325], [9.864, 0.233, 21.035], [1.116, 9.62, 20.748], [2.863, 5.483, 21.034], [8.112, 4.37, 20.746], [6.289, 0.511, 18.899], [9.796, 5.845, 18.87], [2.796, 3.152, 14.778], [6.386, 8.285, 18.859], [3.002, 3.093, 18.653], [9.863, 1.601, 22.507], [1.112, 6.894, 20.55], [2.584, 6.102, 16.143], [8.855, 6.949, 15.652], [8.826, 2.77, 16.704], [10.653, 6.987, 16.171], [10.082, 0.643, 18.695], [9.907, 9.934, 17.187], [1.413, 6.599, 14.708], [9.899, 8.317, 18.208], [1.531, 2.123, 16.738], [9.698, 3.135, 18.984], [8.774, 5.124, 11.534], [2.813, 9.773, 17.658], [6.513, 4.239, 16.868], [2.017, 2.537, 11.936], [9.903, 0.347, 15.474], [5.224, 6.437, 14.087], [10.665, 2.446, 14.11], [2.324, 10.577, 13.657], [9.144, 5.402, 13.207], [4.903, 3.987, 13.086], [9.579, 4.329, 17.546], [4.313, 6.623, 15.574]]}, "run_times": ["melt and quench of 2 cells with the learned potential PET-MAD, 64 runs (165 atoms): 2,608 to 5,691 s each on 4 vCPUs (AMD EPYC, Intel Xeon).", "r²SCAN relaxation, 128 runs (165 atoms): 103 to 816 s each on 16 vCPUs (AMD EPYC, Intel Xeon).", "HSE06 single point, 4 runs (165 atoms): 396 to 759 s each on 16 vCPUs (AMD EPYC)."]}